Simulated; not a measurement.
{"formula": "Ta2RhIrGe2", "space_group": "Pm", "property": "effective masses", "method": {"name": "r²SCAN without spin–orbit coupling or phonons, as the bare bands' conductivity masses, averaged over each edge's carriers at 300 K", "program": "The DFT code and BoltzTraP2 26.3.1", "known_error": "We have no test on the edges of a gap that may lie between d levels, whose masses depend strongly on the functional."}, "notes": ["A carrier's mass is the harmonic mean over directions.", "The distance to the next band is the least at one k-point, among the states within 0.1 eV of the edge.", "Spin–orbit coupling on its heavy atoms can change the masses markedly.", "Coordinates of k are in the reciprocal axes of the conventional cell.", "The remaining notes are on the crystal's structure and ground state.", "In an intermetallic compound, boride, carbide or silicide of a transition metal, the gap in r²SCAN can be too wide as well as too narrow."], "structure": {"cell": {"a": 7.299, "b": 4.214, "c": 13.975, "beta": 100.02}, "sites": [["Ta", "1a", 0, 0, 0], ["Ta", "1a", 0.2488, 0, 0.7499], ["Ta", "1a", 0.4988, 0, 0.5003], ["Ta", "1a", 0.7496, 0, 0.2487], ["Ta", "1b", 0.0012, 0.5, 0.5005], ["Ta", "1b", 0.2493, 0.5, 0.2486], ["Ta", "1b", 0.5, 0.5, 0.0006], ["Ta", "1b", 0.7513, 0.5, 0.7507], ["Rh", "1a", 0.1871, 0, 0.5628], ["Rh", "1a", 0.6875, 0, 0.0616], ["Rh", "1a", 0.9376, 0, 0.8131], ["Rh", "1b", 0.1867, 0.5, 0.0616], ["Ir", "1a", 0.4373, 0, 0.3122], ["Ir", "1b", 0.4376, 0.5, 0.8129], ["Ir", "1b", 0.6879, 0.5, 0.5627], ["Ir", "1b", 0.9373, 0.5, 0.3124], ["Ge", "1a", 0.1252, 0, 0.3758], ["Ge", "1a", 0.3742, 0, 0.1232], ["Ge", "1a", 0.6269, 0, 0.8757], ["Ge", "1a", 0.8771, 0, 0.6262], ["Ge", "1b", 0.1231, 0.5, 0.8753], ["Ge", "1b", 0.3729, 0.5, 0.6247], ["Ge", "1b", 0.6247, 0.5, 0.3749], ["Ge", "1b", 0.8743, 0.5, 0.1233]], "relaxed_in": "r²SCAN", "starting_structure": "a calculated one from the Open Quantum Materials Database"}, "values": {"electron_mass_mₑ": 0.3, "electron_density_of_states_mass_mₑ": 0.66, "effective_density_of_conduction_states_at_300_K_per_cm3": 1.3e+19, "conduction_bottom_at": "zone-boundary point k = (0.5, 0.5, −0.5)", "distance_to_the_next_conduction_band_eV": 0.0, "hole_mass_mₑ": 0.84, "hole_masses_by_direction_mₑ": {"along b": 0.82, "at 13° from a": 0.83, "at 13° from the normal to the ab plane": 0.86}, "hole_density_of_states_mass_mₑ": 1.8, "effective_density_of_valence_states_at_300_K_per_cm3": 5.9e+19, "valence_top_at": "Γ", "distance_to_the_next_valence_band_eV": 0.0}, "ground_state": {"method": "r²SCAN", "program": "dft", "energy_above_hull_meV_per_atom": 0, "magnetic_order": "none"}, "notes_on_the_results": {"notes": ["The conduction band comes within 0.02 eV of its bottom at Γ too.", "Two bands meet at the conduction bottom, to within 5 meV."]}, "run_times": {"this_property": ["r²SCAN single point with band energies, 6 runs (24 atoms, 24 k-points): from 29 s (bands at 44 k-points) to 3.0 min (bands at 320 k-points) on 16 vCPUs (AMD EPYC), summing to 12 min.", "BoltzTraP2, band interpolation and Boltzmann transport (24 atoms, 14 bands, 804 irreducible k-points): 34 s on 4 vCPUs (AMD EPYC).", "Together these used 3.2 vCPU-hours."]}}